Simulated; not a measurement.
{"formula": "Mg5AgAu3", "space_group": "P6_3/mcm", "property": "relaxed structure and formation energy", "method": {"name": "r²SCAN", "program": "dft", "known_error": "On alloys and other crystals with few anions or none in our tests, it missed measured formation enthalpies by 0.05 eV per atom and volumes by 1.5% on average. Its competing phases and elements may have used any of our builds. Put on one zero, their energies agreed within 0.13 meV per atom in nine of ten, but about one magnetic run in fifty ended in another state."}, "notes": ["A learned potential took the relaxation's first steps, and DFT finished it. No distortion of lower symmetry was looked for, except any that an order of spins or orbitals brings, so the crystal may be unstable against one.", "The values with spin–orbit coupling rest on a further run, with no atom moved. All the others leave it out.", "The hull is built from a list of measured and predicted phases of these elements, in the same method. Most of those were relaxed by a learned potential and then loosely by DFT, which in a few left the potential's cell as it was.", "In our tests the cohesive energies of 22 transition metals missed by 0.4 eV per atom on average, and a compound carries its elements' errors in proportion.", "The states at the Fermi level are averaged over about 0.1 eV.", "A label such as Mg1 counts that element's sites, in the structure's order.", "The formation energy is relative to hcp Mg, fcc Ag and fcc Au.", "Our list of phases has no other structure of this formula, so none was compared."], "values": {"formation_energy_eV_per_atom": -0.483, "energy_above_hull_meV_per_atom": 18, "cohesive_energy_eV_per_atom": 2.89, "band_gap_eV": 0.0, "states_at_fermi_level_per_eV_per_atom": 0.26, "unenhanced_sommerfeld_coefficient_mJ_per_K2_per_mol_of_atoms": 0.61, "density_g_per_cm3": 8.32, "volume_Å3_per_atom": 18.19, "magnetic_order": "none", "formation_energy_with_spin_orbit_eV_per_atom": -0.493, "band_gap_with_spin_orbit_eV": 0.0, "states_at_fermi_level_with_spin_orbit_per_eV_per_atom": 0.26, "dimensions_of_bonding": 3, "is_polar": false, "nearest_neighbours_Å": {"Mg–Au": 2.7, "Mg–Ag": 2.85, "Mg–Mg": 2.88}, "neighbours": {"Mg1": "8 Mg (2 at 2.88 and 6 at 3.18 Å) and 6 Au at 2.96 Å", "Mg2": "5 Au (1 at 2.70, 2 at 2.74 and 2 at 2.92 Å), 2 Ag at 2.85 Å and 4 Mg at 3.18 Å", "Ag": "6 Mg at 2.85 Å, 2 Ag at 2.88 Å and 6 Au at 3.28 Å", "Au": "9 Mg at 2.70 to 2.96 Å and 2 Ag at 3.28 Å"}, "shortest_distances_of_other_pairs_Å": {"Au–Au": 3.62}, "lowest_mixture_of_other_formulas": [{"formula": "Mg5Au3", "space_group": "I4/mcm", "share_of_atoms": 0.444, "formation_energy_eV_per_atom": -0.542, "structure_is_from": "Alexandria"}, {"formula": "Mg3AgAu2", "space_group": "P-3m1", "share_of_atoms": 0.333, "formation_energy_eV_per_atom": -0.493, "structure_is_from": "Alexandria"}, {"formula": "Mg2AgAu", "space_group": "Fm-3m", "share_of_atoms": 0.222, "formation_energy_eV_per_atom": -0.433, "structure_is_from": "the Materials Project"}], "energy_above_that_mixture_meV_per_atom": 18}, "structure": {"cell": {"a": 8.105, "c": 5.755}, "sites": [["Mg", "4d", "1/3", "2/3", 0], ["Mg", "6g", 0.3032, 0, 0.25], ["Ag", "2b", 0, 0, 0], ["Au", "6g", 0.6358, 0, 0.25]], "relaxed_in": "r²SCAN", "before_relaxation": {"source": "a calculated one from the Alexandria database", "space_group": "P6_3/mcm", "cell": {"a": 8.151, "c": 5.859}, "sites": [["Mg", "4d", "1/3", "2/3", 0], ["Mg", "6g", 0.3026, 0, 0.25], ["Ag", "2b", 0, 0, 0], ["Au", "6g", 0.6348, 0, 0.25]]}}, "notes_on_the_results": {"notes": ["The relaxed crystal is itself among the listed phases, one from Alexandria.", "No lower state came from starting with parallel spins.", "Its electrons could fill whole bands, but these overlap the next by at least 1.81 eV."]}, "run_times": {"relaxation_and_ground_state": ["The learned potential PET-MAD, first guess at the structure, which DFT may not use (18 atoms): 13 s on 4 vCPUs (AMD EPYC).", "r²SCAN single point, 5 runs (18 atoms): from 16 s (36 k-points, spin-polarised) to 23 s (150 k-points, spin-polarised, light settings) on 4 vCPUs, summing to 97 s.", "r²SCAN relaxation (18 atoms, 175 k-points, 4 steps): 51 s on 4 vCPUs (Intel Xeon Platinum 8175M).", "r²SCAN relaxation (18 atoms, 324 k-points, 4 steps): 3 s on one H100 GPU.", "r²SCAN single point with band energies (18 atoms, 175 k-points, bands at 78 k-points): 52 s on 4 vCPUs (AMD EPYC).", "r²SCAN single point with density of states (18 atoms, 80 k-points, 640-point k-mesh for the density of states): 26 s on 4 vCPUs (Intel Xeon 6975P-C).", "r²SCAN+SOC single point with density of states (18 atoms, 80 k-points, 640-point k-mesh for the density of states): 4 s on one H100 GPU.", "Together these used 16 vCPU-minutes and 7 s of an H100."]}}